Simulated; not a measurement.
{"formula": "BiOCl", "space_group": "P4/nmm", "property": "relaxed structure and ground state", "method": {"name": "rev-vdW-DF2", "program": "VASP 6.6.1", "in_general": "The crystal is relaxed with density functional theory in VASP, a plane-wave PAW code, using rev-vdW-DF2, a nonlocal van der Waals functional, with spin. DFT starts from a learned potential's guess (PET-MAD or PET-OMat) where that lies near the starting structure, and from the starting structure too where the guess goes far. A few collinear magnetic orders are tried wherever a moment survives, and the relaxation keeps the starting symmetry unless such an order lowers it. All this is at 0 K, for perfectly ordered crystals, without zero-point energy, spin–orbit coupling or a Hubbard U. VASP gives the energies, forces and stresses, and our own optimiser moves the atoms and the cell, with the stress corrected for the finite cutoff.", "caveats": ["Spin–orbit coupling, which is left out, may narrow this gap. In our tests on 266 insulators with bismuth, pooled over methods from PBE and r²SCAN to hybrids and G₀W₀, it took 0.45 eV off the gap in the median, and up to 1.7."]}, "structure": {"origin_choice": 2, "cell": {"a": 3.914, "c": 7.389}, "sites": [["Bi", "2c", 0.25, 0.25, 0.1717], ["O", "2a", 0.75, 0.25, 0], ["Cl", "2c", 0.25, 0.25, 0.6475]], "relaxed_in": "rev-vdW-DF2", "starting_structure": "a measured one from the Crystallography Open Database", "before_relaxation": {"space_group": "P4/nmm", "origin_choice": 2, "cell": {"a": 3.886, "c": 7.349}, "sites": [["Bi", "2c", 0.25, 0.25, 0.171], ["O", "2a", 0.75, 0.25, 0], ["Cl", "2c", 0.25, 0.25, 0.6472]]}}, "values": {"volume_Å3_per_atom": 18.86, "density_g_per_cm3": 7.64, "formation_energy_eV_per_atom": -1.43, "band_gap_eV": 2.6, "least_direct_gap_eV": 2.93, "magnetic_order": "none"}, "measured": ["Measured at an unlisted temperature: a = 3.886 Å and c = 7.349 Å (Biswas et al., Crystal Growth & Design, 2013; COD 4509949). The relaxed volume is 2.0% larger. In the measured cell, the relaxed fractional coordinates put every atom within 0.01 Å of its measured place."], "notes_on_the_results": {"notes": ["Relaxed BiOCl: space group P4/nmm, 6 atoms in the primitive cell, 18.86 Å³ per atom, 7.64 g/cm³", "Neighbours: Bi has 4 O at 2.33 Å and 5 Cl (4 at 3.07 and 1 at 3.52 Å) [1 more Cl at 3.87 Å]. O has 4 Bi at 2.33 Å. Cl has 5 Bi (4 at 3.07 and 1 at 3.52 Å). The shortest Bi–Bi distance is 3.75 Å.", "The strongest bonds, judged by their lengths, form layers, and the shortest contact between those is Bi–Cl at 3.52 Å.", "Formation energy: −1.430 eV per atom, from rhombohedral Bi (space group R-3m), O₂ molecules and Cl₂ molecules.", "Magnetism: no moments survive from a start with parallel spins.", "Band gap (rev-vdW-DF2): 2.60 eV, indirect, from a point near k = (0.43, 0, 0.5) to Z. The least direct gap is 2.93 eV, at Z. Spin–orbit coupling, which is left out, may narrow this gap. In our tests on 266 insulators with bismuth, pooled over methods from PBE and r²SCAN to hybrids and G₀W₀, it took 0.45 eV off the gap in the median, and up to 1.7. Here k is in the reciprocal axes of the conventional cell."]}, "run_times": {"this_calculation": ["VASP, rev-vdW-DF2 single point (6 atoms, 75 k-points, spin-polarised, light settings): 47 s on 16 vCPUs (AMD EPYC).", "The learned potential PET-OMat, finite-difference Hessian to precondition DFT's relaxation, 2 runs (6 atoms): 10 to 14 s each on 4 vCPUs (Intel Xeon).", "VASP, rev-vdW-DF2 relaxation, 2 runs (6 atoms): 68 s (75 k-points, 5 steps) and 84 s (192 k-points, 3 steps) on 16 vCPUs (AMD EPYC).", "VASP, rev-vdW-DF2 single point with band energies (6 atoms, 72 k-points, bands at 141 k-points): 68 s on 16 vCPUs (Intel Xeon).", "Together these used 73 vCPU-minutes."]}}